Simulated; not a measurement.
{"material": "amorphous Al₂₁Si₁₀Te₆₉ oxide", "nominal_atomic_percent": {"Al": 7.25, "O": 65.46, "Si": 3.45, "Te": 23.83}, "how_its_cells_were_made": "The learned potential PET-MAD-S 1.6 cooled 6 melts of about 101 atoms (starting temperature 2900 to 3100 K) at 63 to 69 K/ps, with its pressure corrected to DFT's, to 45% of their starting temperature, and then to 300 K in a few ps. VASP, in r²SCAN+rVV10 without spin, then relaxed each glass's atoms and volume at 0 K. Springs kept the hot anions from pairing. So fast a quench leaves more disorder than a real glass has, and the composition may really crystallise or unmix.", "cell": "Number 6 of 6. One cell's values scatter about the glass's.", "atoms_in_the_cell": {"Al": 8, "O": 66, "Si": 3, "Te": 24}, "structure": {"method": "A learned potential's quench, last relaxed in r²SCAN+rVV10 by our DFT code.", "cubic_cell_side_angstrom": 11.574, "positions_angstrom": {"Al": [[1.46, 8.02, 6.02], [2.04, 0.81, 5.14], [7.12, 6.62, 11.53], [6.8, 6.57, 5.26], [8.5, 10.74, 5.94], [2.24, 3.4, 6.36], [0.24, 1.11, 0.23], [0.47, 7.21, 11.43]], "O": [[2.71, 11.29, 6.44], [8.23, 1.15, 9.92], [8.09, 2.42, 3.59], [10.94, 1.83, 8.13], [1.2, 1.22, 10.06], [7.48, 0.24, 5.02], [4.27, 2.89, 0.71], [2.15, 2.28, 7.76], [1.87, 1.93, 0.88], [2.63, 3.41, 10.16], [2.02, 0.06, 3.53], [10.88, 1.48, 1.83], [7.6, 3.44, 8.61], [6.51, 5.81, 1.38], [3.22, 8.06, 6.18], [2.61, 2.43, 4.99], [11.09, 10.48, 2.98], [0.63, 5.1, 4.26], [6.49, 1.21, 7.66], [7.97, 7.12, 6.52], [9.82, 8.23, 8.13], [9.61, 0.32, 6.57], [5.67, 7.02, 10.65], [0.42, 6.82, 6.8], [5.63, 1.93, 4.9], [6.11, 10.55, 1.03], [8.46, 11.55, 2.43], [8.99, 9.58, 4.71], [0.4, 0.88, 5.8], [3.4, 7.68, 9.55], [9.88, 4.5, 3.58], [4.92, 8.33, 2.03], [4.93, 5.55, 8.57], [5.26, 3.49, 7.01], [5.69, 0.09, 10.12], [7.33, 3.23, 11.15], [3.85, 9.87, 11.08], [9.39, 4.51, 0.7], [8.11, 5.85, 10.31], [7.86, 9.91, 7.33], [4.87, 4.19, 2.93], [8.52, 9.93, 10.37], [1.72, 8.46, 11.45], [3.73, 6.14, 1.0], [7.35, 4.8, 4.86], [5.65, 8.4, 7.64], [9.82, 8.11, 2.39], [0.72, 9.48, 6.65], [7.75, 8.15, 0.55], [2.15, 4.27, 2.32], [3.09, 4.86, 6.72], [5.4, 10.74, 3.6], [5.37, 5.98, 6.01], [0.55, 3.9, 6.54], [0.64, 6.73, 1.77], [1.07, 11.11, 0.78], [0.19, 5.43, 11.14], [11.21, 2.8, 11.25], [10.42, 7.97, 11.38], [1.09, 7.82, 4.3], [0.59, 7.38, 9.52], [10.47, 0.11, 11.05], [5.85, 8.22, 4.84], [10.05, 2.76, 5.64], [2.31, 9.89, 9.0], [7.87, 7.08, 3.85]], "Si": [[4.64, 5.04, 7.04], [2.71, 8.97, 10.3], [10.68, 1.51, 6.54]], "Te": [[3.15, 1.84, 11.06], [11.28, 4.22, 0.93], [10.93, 6.71, 8.35], [6.62, 0.95, 3.51], [9.48, 11.34, 9.53], [7.7, 8.18, 8.05], [8.78, 4.09, 10.33], [10.05, 0.58, 3.21], [9.54, 7.87, 4.21], [8.03, 4.28, 3.18], [1.71, 6.3, 3.22], [6.31, 9.38, 2.65], [4.13, 6.06, 10.23], [5.75, 9.97, 10.81], [10.74, 4.59, 5.46], [3.45, 2.97, 2.51], [4.77, 9.12, 6.14], [6.55, 2.06, 9.52], [1.35, 10.29, 2.4], [6.78, 2.58, 6.35], [0.91, 2.86, 9.06], [9.34, 9.15, 0.69], [4.94, 6.17, 2.38], [1.33, 10.9, 7.67]]}}, "density": {"method": "The volume that VASP's r²SCAN+rVV10 gave after the learned potential's quench.", "known_error": "It was 4% from the measured density (root mean square) in 45 oxide glasses and dense films.", "g_per_cm3": 4.73}, "thermal_conductivity": {"method": "Calculated by the harmonic theory of Allen and Feldman, in r²SCAN+rVV10 without spin, by our plane-wave PAW DFT code. That relaxed the cell's atoms again at its volume, to 0.003 eV/Å, and found its force constants by perturbation theory, at 500 eV and Γ. They were interpolated to 4×4×4 wavevectors, with the long-ranged forces of the Born charges. A mode's diffusivity sums its couplings to the others by the heat flux, and we gave that sum's delta function a Gaussian's standard deviation of 1 meV, which is four spacings of the lower half of the modes. The modes have Bose–Einstein statistics, and the structure is frozen at every temperature. Anharmonicity, the long free paths of sound waves, any electrons' heat and a film's interfaces are left out.", "known_error": "It usually reads low, and it failed its check on films. For about 55 bulk oxide glasses at room temperature, it gave a median 0.8 of the measured value, and 0.65 to 1.1 for eight in ten. About a quarter of those were measured as diffusivities, which we multiplied by our own heat capacities. For 19 oxide and nitride films the median was 0.8 too, but that range was 0.5 to 1.6, and it predicted the changes between one laboratory's films no better than assuming none. In–Zn and In–Ga–Zn oxides read 0.45 to 0.75, and no oxide of Hf or Zr could be checked. Other temperatures are nearly unchecked, and the cold values can be much lower still, as Si₃N₄'s was at 100 K.", "at_300_k_w_per_m_k": 0.507, "along_x_y_and_z_at_300_k_w_per_m_k": [0.492, 0.513, 0.517], "by_temperature_w_per_m_k": {"100 K": 0.302, "150 K": 0.385, "200 K": 0.441, "250 K": 0.479, "300 K": 0.507, "400 K": 0.544, "500 K": 0.565, "600 K": 0.578}}, "dielectric_response": {"method": "Perturbation theory in r²SCAN+rVV10 by our DFT code, on a shifted 2×2×2 mesh, with the ions' part from the harmonic modes at Γ. One soft mode can dominate that part in a cell.", "known_error": "These weren't themselves checked against measurements. In 356 oxide cells both constants were a median 2% above those of a method in VASP, whose static constant erred by about 25% against measured oxides. That one was 1.6 to 1.8 times too high for five of nine films with much La or Zr, and only 0.4 to 0.6 of the four highest measured constants, those of Nb₂O₅, SrTa₂O₆, LaLuO₃ and a bismuth borate.", "electronic_dielectric_constant": 3.75, "static_dielectric_constant": 14.2, "mean_born_charges_e": {"Al": 3.17, "O": -1.96, "Si": 3.83, "Te": 3.87}}, "run_times": ["r²SCAN+rVV10 relaxation, perturbation theory with a field and Allen–Feldman sums in our DFT code (101 atoms): 630 s on 16 vCPUs (AMD EPYC)."]}